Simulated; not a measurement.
{"formula": "Sr8Pd2Pt", "space_group": "C2/m", "property": "electric field gradients and quadrupole couplings", "method": {"name": "r²SCAN", "program": "our DFT code", "known_error": "These runs use's own PAW data, which differ from the ground state's."}, "notes": ["The gradients are for atoms at rest. Vzz is the tensor's principal value of largest size. A coupling is the size of eQVzz/h, for the isotope's tabulated quadrupole moment Q (Stone, IAEA, INDC(NDS)-0833, 2021). A site's number counts its element's sites in the structure's order.", "Spin–orbit coupling is left out, which can move the gradients at and beside Pt. In our tests it moved some heavy elements' by next to nothing, and Bi's in Bi₂Se₃ by over half.", "We haven't compared a gradient at Pt with measurement, so the known error doesn't cover it."], "caution": "Some of these results are doubtful; see the notes after them.", "values": {"sites": {"Sr1": {"Vzz_1e21_V_per_m2": -7.16, "asymmetry": 0.03, "isotope": "87Sr", "quadrupole_coupling_size_MHz": 52.8, "highest_NQR_line_MHz": 8.8}, "Sr2": {"Vzz_1e21_V_per_m2": -3.53, "asymmetry": 0.65, "isotope": "87Sr", "quadrupole_coupling_size_MHz": 26.1, "highest_NQR_line_MHz": 4.19}, "Sr3": {"Vzz_1e21_V_per_m2": 4.62, "asymmetry": 1.0, "isotope": "87Sr", "quadrupole_coupling_size_MHz": 34.0, "highest_NQR_line_MHz": 5.19}, "Pd": {"Vzz_1e21_V_per_m2": -3.48, "asymmetry": 0.26, "isotope": "105Pd", "quadrupole_coupling_size_MHz": 55.6, "highest_NQR_line_MHz": 16.5}, "Pt": {"Vzz_1e21_V_per_m2": -8.1, "asymmetry": 0.37, "Vzz_axis": "along b"}}}, "structure": {"cell": {"a": 13.315, "b": 9.588, "c": 7.328, "beta": 107.7}, "sites": [["Sr", "4i", 0.138, 0, 0.7524], ["Sr", "4i", 0.4218, 0, 0.2366], ["Sr", "8j", 0.145, 0.2055, 0.2584], ["Pd", "4i", 0.3142, 0, 0.5547], ["Pt", "2a", 0, 0, 0]], "relaxed_in": "r²SCAN", "starting_structure": "a calculated one from the Alexandria database"}, "ground_state": {"method": "r²SCAN", "program": "our DFT code", "energy_above_hull_meV_per_atom": 25, "magnetic_order": "none"}, "notes_on_the_results": {"notes": ["By Löwdin's projections in our DFT code, Pt's d orbitals hold 9.18 electrons, and dxy + dx²−y² − (dxz + dyz)/2 − dz² is −0.02, with z along the axis of Vzz. These counts move charge from anions to cations, so they compare only between sites with like neighbours, and to about 0.03 electron. A positive imbalance makes Vzz more positive, but uneven p orbitals, which aren't counted, often outweigh it.", "The gradient at Pd and Pt is what is left of large parts that cancel. In our repeats of gradients over 0.3 × 10²¹ V/m² that passed our other checks, our DFT code's and VASP's sizes differed by over a quarter at 3 of 36 sites of Pd.", "At Sr1, Sr2, Sr3 and Pd, a coarser mesh of k-points may change the gradient by up to a quarter, or by 0.04 × 10²¹ V/m² where it is small.", "Where the asymmetry is near 1, Vzz's sign and axis say little."]}, "run_times": {"this_property": ["Our DFT code, r²SCAN single point with electric field gradients (11 atoms, 441 k-points): 2.0 min on 4 vCPUs (Intel Xeon).", "Our DFT code, r²SCAN single point with electric field gradients on a coarser k-mesh as a check (11 atoms, 196 k-points): 56 s on 4 vCPUs (Intel Xeon).", "Our DFT code, r²SCAN single point (11 atoms, 196 k-points): 18 s on 16 vCPUs (AMD EPYC).", "Together these used 16 vCPU-minutes."]}}